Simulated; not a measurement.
{"formula": "Y4Mg3Ru2", "space_group": "P2/m", "property": "surface energy and work function", "of": {"face": "(1 0 0)", "termination": "half a plane of Mg, with Y at 0.63 Å beneath it as cut"}, "method": {"name": "r²SCAN on a slab", "program": "dft", "known_error": "In our r²SCAN tests, work functions were 0.2 eV too low on average and up to 0.7 (37 faces of 16 crystals), and five elements' mean surface energies within 21% of measurement; compounds' are untested."}, "notes": ["The surface stress is rough: in our test on one face of a metal, it went from 0.8 to 1.9 N/m with the mesh and the thickness.", "The cut leaves half of one plane on each side, and a face that ends in a whole plane can have very different values.", "The cut breaks 24.6 Y–Mg (3.19 to 3.47 Å), 3.1 Mg–Ru (3.06 Å) and 3.1 Y–Y (3.58 Å) bonds per nm², for the two new faces together.", "The slab is bare and stoichiometric. A learned potential (PET-OMat) chose its cut and starting positions, from which r²SCAN relaxed it. A reconstruction may have been missed, and no other thickness was tried."], "structure": {"cell": {"a": 7.357, "b": 3.991, "c": 8.156, "beta": 109.68}, "sites": [["Y", "2m", 0.091, 0, 0.7331], ["Y", "2m", 0.402, 0, 0.1866], ["Mg", "1b", 0, 0.5, 0], ["Mg", "2n", 0.2875, 0.5, 0.5085], ["Ru", "2n", 0.3487, 0.5, 0.8749]], "relaxed_in": "r²SCAN", "starting_structure": "a calculated one, made by putting other elements into a structure from the Materials Project or the Crystallography Open Database and relaxing it with the learned potential PET-OMat", "slab": {"atoms": 36, "thickness_A": 13.9, "surface_cell": {"a": 3.99, "b": 16.31, "gamma": 90.0}}}, "values": {"surface_energy_J_per_m2": 0.76, "work_function_eV": 2.75, "tensile_surface_stress_averaged_over_directions_N_per_m": 1.4, "outer_atoms_move_out_from_slab_middle_A": {"Mg": -0.36}}, "ground_state": {"method": "r²SCAN", "program": "dft", "energy_above_hull_meV_per_atom": 58, "magnetic_order": "none"}, "notes_on_the_results": {"notes": ["Another cut of this face gives 0.78 J/m², as the mean of its two sides."]}, "run_times": {"this_property": ["The learned potential PET-OMat, first guess at the structure, which DFT may not use (9 atoms): 8 s on 4 vCPUs (Intel Xeon).", "The learned potential PET-OMat, screening and relaxations of candidate slabs, 3 runs (at most 112 atoms): from 42 s (1 face) to 4.7 min (14 faces) on 16 vCPUs (AMD EPYC), summing to 6.1 min.", "r²SCAN relaxation in a fixed cell, 5 runs (cell with vacuum): from 39 s (18 atoms, 50 k-points, 7 steps) to 3.6 min (54 atoms, 30 k-points, 7 steps) on 16 vCPUs (Intel Xeon), summing to 9.6 min.", "r²SCAN single point, 10 runs: from 28 s (9 atoms, 1,078 k-points) to 3.2 min (54 atoms, 56 k-points, cell with vacuum) on 16 vCPUs, summing to 11 min.", "Together these used 7.1 vCPU-hours.", "These runs were for 5 cuts of its faces together."]}}